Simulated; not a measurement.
{"formula": "La2SnBr8", "space_group": "C2/m", "property": "band gap", "method": {"name": "HSE06, without phonons or spin–orbit coupling, but for the values that name the coupling", "program": "dft", "known_error": "In our tests on 31 oxides and halides of Zn, Cd, Ga, In, Ge, Sn or Sb, HSE06's gap was nearly always narrower than the measured one, by 0.55 eV on average."}, "notes": ["HSE06's band edges were sought on its k-mesh, at points where the ground state's bands lie at or near their edges, and where its own levels pointed to a narrower gap. So a place that symmetry doesn't fix is usually taken from those bands, and is only rough.", "The change that spin–orbit coupling makes to the gap is from HSE06 made self-consistent with it.", "Coordinates of k are in the reciprocal axes of the conventional cell."], "values": {"band_gap_eV": 3.2, "gap_type": "indirect", "valence_top_at": "near k = (1, 0.26, −0.5)", "conduction_bottom_at": "Γ", "least_direct_gap_eV": 3.38, "least_direct_gap_at": "near k = (0.54, 0, 0.18)", "band_gap_with_spin_orbit_eV": 3.16, "least_direct_gap_with_spin_orbit_eV": 3.32}, "structure": {"cell": {"a": 21.644, "b": 4.271, "c": 7.728, "beta": 90.85}, "sites": [["La", "4i", 0.3395, 0, 0.6716], ["Sn", "2a", 0, 0, 0], ["Br", "4i", 0.1084, 0, 0.5445], ["Br", "4i", 0.1385, 0, 0.0383], ["Br", "4i", 0.264, 0, 0.3126], ["Br", "4i", 0.4824, 0, 0.7404]], "relaxed_in": "r²SCAN+rVV10", "starting_structure": "a calculated one from the Alexandria database"}, "ground_state": {"method": "r²SCAN+rVV10", "program": "dft", "energy_above_hull_meV_per_atom": 45, "band_gap_eV": 2.68, "band_gap_with_spin_orbit_eV": 2.65, "magnetic_order": "none"}, "run_times": {"this_property": ["HSE06 single point with band energies, 2 runs (11 atoms): 9 s (15 k-points, bands at 2 k-points) and 14 s (36 k-points, bands at 6 k-points) on 16 vCPUs (AMD EPYC).", "HSE06+SOC single point with band energies (11 atoms, 15 k-points, bands at 2 k-points): 2.0 min on 16 vCPUs (Intel Xeon).", "Together these used 38 vCPU-minutes."]}}